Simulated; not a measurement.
{"formula": "CoPdPt2O6", "space_group": "Cmmm", "property": "surface energy and band edges", "of": {"face": "(0 2 1)", "termination": "2 O, with O at 0.14 Å beneath it as cut"}, "method": {"name": "r²SCAN+U (U = 2.3 eV on Co) on a slab, with HSE06 for the band edges that are marked so", "program": "dft", "known_error": "Magnets with a gap are untested, and on ten faces of other crystals ionisation energies were on average 0.8 eV too low in r²SCAN and 0.4 eV off in HSE06, and up to 1.7 and 1.1 too low. No slab in those tests had a U."}, "notes": ["The slab was started in the crystal's magnetic order, and no other was tried at the face.", "The band edges are the crystal's own, and leave out the face's states in the gap.", "The moments are sizes, for each element's outermost atoms, however deep those lie. Each is within a sphere whose radius is about 0.4 of its atom's shortest bond, so a change in that bond at the face changes the value by that alone.", "The cut breaks 9.6 Pt–O (2.01 Å) and 4.8 Co–O (2.16 Å) bonds per nm², for the two new faces together.", "In the slab's middle, the orbitals that have a U started from the crystal's own filling. Near its faces they went on from a thinner slab's, which had started from that too. The free atoms were slightly shaken. The outer ions' other fillings weren't searched, and one may lie lower.", "The slab is bare and stoichiometric. A learned potential (PET-OMat) chose its cut and starting positions, from which r²SCAN+U relaxed it, with its middle held. A reconstruction may have been missed.", "The values leave out spin–orbit coupling.", "The remaining notes are on the crystal's structure and ground state.", "In our tests on oxides, the gap in r²SCAN with a U missed measured ones by 0.5 eV on average, and was about as often too wide as too narrow.", "r²SCAN+U can choose the wrong magnetic order, or give one to a crystal that really has none."], "caution": "Some of these results are doubtful; see the notes after them.", "structure": {"cell": {"a": 7.051, "b": 9.942, "c": 3.17}, "sites": [["Co", "2a", 0, 0, 0], ["Pd", "2b", 0.5, 0, 0], ["Pt", "4f", 0.25, 0.25, 0.5], ["O", "4j", 0, 0.1483, 0.5], ["O", "8p", 0.2131, 0.3721, 0]], "relaxed_in": "r²SCAN+U (U = 2.3 eV on Co)", "starting_structure": "a calculated one from the Open Quantum Materials Database", "slab": {"atoms": 60, "thickness_A": 16.0, "surface_cell": {"a": 6.87, "b": 6.87, "gamma": 118.2}}}, "values": {"surface_energy_J_per_m2": 1.44, "ionisation_energy_eV": 6.05, "electron_affinity_eV": 5.11, "ionisation_energy_hse06_eV": 6.76, "electron_affinity_hse06_eV": 4.64, "gap_at_face_eV": 0.47, "empty_surface_states_below_conduction_bottom_eV": 0.47, "tensile_surface_stress_averaged_over_directions_N_per_m": 2.2, "outer_atoms_move_out_from_slab_middle_A": {"O": 0.04}, "moment_within_spheres_of_topmost_atoms_μB": {"Co": 2.62}, "their_moment_within_spheres_in_the_crystal_μB": {"Co": 2.66}}, "ground_state": {"method": "r²SCAN+U", "program": "dft", "energy_above_hull_meV_per_atom": 0, "magnetic_order": "antiferromagnetic"}, "notes_on_the_results": {"notes": ["In HSE06 the crystal and the slab may have their open shells in different states, so its band edges are less sure."]}, "run_times": {"this_property": ["The learned potential PET-OMat, first guess at the structure, which DFT may not use (20 atoms): 6 s on 4 vCPUs (AMD EPYC).", "The learned potential PET-OMat, screening and relaxations of candidate slabs, 4 runs: from 69 s (at most 96 atoms, 1 face) to 4.6 min (at most 186 atoms, 4 faces) on 16 vCPUs, summing to 11 min.", "r²SCAN+U relaxation in a fixed cell, 8 runs (spin-polarised): from 57 s (20 atoms, 175 k-points, 5 steps) to 8.5 min (60 atoms, 16 k-points, cell with vacuum, 7 steps) on 16 vCPUs, summing to 30 min.", "r²SCAN+U single point, 12 runs (spin-polarised): from 12 s (20 atoms, 150 k-points) to 30 min (60 atoms, 81 k-points, cell with vacuum) on 16 vCPUs, summing to 70 min.", "r²SCAN+U single point with band energies (60 atoms, 25 k-points, bands at 20 k-points, spin-polarised, cell with vacuum): 4.7 min on 16 vCPUs (Intel Xeon).", "r²SCAN+U single point with band energies, 2 runs (20 atoms, bands at 1 k-point, spin-polarised): 22 s (75 k-points) and 25 s (45 k-points) on 4 vCPUs (Intel Xeon).", "HSE06 single point with band energies (20 atoms, 45 k-points, bands at 2 k-points, spin-polarised): 56 s on 16 vCPUs (Intel Xeon).", "HSE06 single point (40 atoms, 9 k-points, spin-polarised, cell with vacuum): 50 min on 16 vCPUs (Intel Xeon).", "Together these used 45 vCPU-hours.", "These runs were for 4 cuts of its faces together."]}}